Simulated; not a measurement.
{"formula": "Ta", "space_group": "Im-3m", "property": "relaxed structure and ground state", "method": {"name": "r²SCAN+D3", "program": "dft", "in_general": "The crystal is relaxed with density functional theory in a plane-wave PAW code, using r²SCAN+D3, with spin. That is r²SCAN, a meta-GGA functional, with the D3(BJ) correction for dispersion forces. DFT starts from a learned potential's guess (PET-MAD or PET-OMat) where that lies near the starting structure, and from the starting structure too where the guess goes far. A few collinear magnetic orders are tried wherever a moment survives, and the relaxation keeps the starting symmetry unless such an order lowers it. All this is at 0 K, for perfectly ordered crystals, without zero-point energy, spin–orbit coupling or a Hubbard U. D3 adds an attraction between pairs of atoms, whose strength goes by their elements and their numbers of neighbours. It is used with Becke–Johnson damping and without its three-body term. D4 has one, but its pair terms differ too, since they depend on charges and have other fitted numbers. In the binding between layers, chains or molecules, that difference outweighed the triples in about half of 38 crystals that we compared. For some elements the pairs' strength can change abruptly with the number of neighbours, which put steps of up to 75 meV per atom in the energies of their measured crystals as we scaled the cells. Such steps turned up with Cr, Mn, Fe, Co, Ni, Ge, Mo, Tc, Ru, Pd, In, Sn, W, Re, Tl and Pb, though seldom with some of them."}, "values": {"volume_Å3_per_atom": 17.8, "density_g_per_cm3": 16.88, "formation_energy_eV_per_atom": 0.0, "band_gap_eV": 0.0, "magnetic_order": "none"}, "structure": {"cell": {"a": 3.29}, "sites": [["Ta", "2a", 0, 0, 0]], "relaxed_in": "r²SCAN+D3", "starting_structure": "a measured one from the Crystallography Open Database", "before_relaxation": {"space_group": "Im-3m", "cell": {"a": 3.303}, "sites": [["Ta", "2a", 0, 0, 0]]}}, "measured": ["Measured at an unlisted temperature: a = 3.303 Å (Mueller, Scripta Metallurgica, 1977; COD 1541266). The relaxed volume is 1.2% smaller."], "notes_on_the_results": {"notes": ["Relaxed Ta: space group Im-3m, 1 atom in the primitive cell, 17.80 Å³ per atom, 16.88 g/cm³", "Neighbours: Ta has 14 Ta (8 at 2.85 and 6 at 3.29 Å).", "Formation energy: 0.000 eV per atom, from bcc Ta (space group Im-3m).", "Magnetism: no moments. No lower state came from starting with parallel or opposed spins.", "Band gap (r²SCAN+D3): none, so it is a metal. The density of states at the Fermi level, averaged over about 0.1 eV, is 1.21 per eV per atom."]}, "run_times": {"this_calculation": ["r²SCAN+D3 single point, 7 runs: from 1 s (1 atom, 8×8×8 k-mesh, spin-polarised) to 7 s (2 atoms, 2,048 k-points, spin-polarised, light settings) on 4 vCPUs (AMD EPYC), summing to 15 s.", "r²SCAN+D3 relaxation, 2 runs (1 atom): 4 s (17×17×17 k-mesh, 5 steps) and 6 s (23×23×23 k-mesh, 4 steps) on 4 vCPUs (AMD EPYC).", "r²SCAN+D3 single point with band energies (1 atom, 14×14×14 k-mesh, bands at 376 k-points): 2 s on 4 vCPUs (AMD EPYC).", "s-dftd3, D3 dispersion energies at several volumes (1 atom): 2 s on 4 vCPUs (AMD EPYC).", "Together these used 1.9 vCPU-minutes."]}}